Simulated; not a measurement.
{"formula": "Ge3As2Te6", "space_group": "R3m", "property": "plasma frequency and Fermi velocity", "method": {"name": "r²SCAN+rVV10", "program": "The DFT code and BoltzTraP2 26.3.1", "known_error": "In our tests on 28 metals, its plasma frequencies missed the measured ones by 13% in the median and were mostly too high, most of all in the magnets Fe and FeSn, at 1.7 and 2.6 times the measured."}, "notes": ["BoltzTraP2 interpolated the bands from 4296 irreducible k-points. The sums over the Fermi surface are at 300 K, without spin–orbit coupling. The plasma frequency is Drude's, unscreened. All electrons are taken to have one mean free path λ, which isn't calculated. Correlations that make electrons heavier are left out."], "caution": "Some of these results are doubtful; see the notes after them.", "structure": {"cell": {"a": 4.1, "c": 62.439}, "sites": [["Ge", "3a", 0, 0, 0], ["Ge", "3a", 0, 0, 0.0969], ["Ge", "3a", 0, 0, 0.2733], ["As", "3a", 0, 0, 0.5476], ["As", "3a", 0, 0, 0.823], ["Te", "3a", 0, 0, 0.1855], ["Te", "3a", 0, 0, 0.3565], ["Te", "3a", 0, 0, 0.4644], ["Te", "3a", 0, 0, 0.6303], ["Te", "3a", 0, 0, 0.7403], ["Te", "3a", 0, 0, 0.9065]], "relaxed_in": "r²SCAN+rVV10", "starting_structure": "a calculated one from the Alexandria database"}, "values": {"plasma_frequency_eV": 1.33, "rms_fermi_velocity_1e5_m_per_s": 4.92, "resistivity_times_mean_free_path_1e-16_ohm_m2": 145, "lowest_plasma_frequency_eV": 0.86, "highest_plasma_frequency_eV": 1.52, "resistivity_times_mean_free_path_along_best_axis_1e-16_ohm_m2": 114, "resistivity_times_mean_free_path_along_worst_axis_1e-16_ohm_m2": 319}, "ground_state": {"method": "r²SCAN+rVV10", "program": "dft", "energy_above_hull_meV_per_atom": 21, "magnetic_order": "none"}, "notes_on_the_results": {"notes": ["The plasma frequency is 1.52 eV in the ab plane and 0.86 along c, with a root mean square of 1.33. On their own k-mesh, these sums have 0.077 states per eV and atom at the Fermi level.", "The resistivity times λ is 114 × 10⁻¹⁶ Ω m² in the ab plane and 319 along c, with a harmonic mean of 145.", "In this method it has few carriers, whose number rests on a slight overlap of the bands, so these figures are only rough.", "The remaining notes are on the crystal's structure and ground state.", "Spin–orbit coupling takes the ground state's density of states at the Fermi level from 0.08 to 0.05 per eV per atom."]}, "run_times": {"this_property": ["r²SCAN+rVV10 single point with band energies, 11 runs (11 atoms, 196 k-points): from 11 s (bands at 32 k-points) to 2.5 min (bands at 1,500 k-points) on 16 vCPUs (AMD EPYC), summing to 12 min.", "BoltzTraP2, band interpolation and Boltzmann transport, 4 runs (11 atoms): from 3 s (4 bands, 32 irreducible k-points) to 13 s (5 bands, 1,500 irreducible k-points) on 4 vCPUs (AMD EPYC), summing to 23 s.", "BoltzTraP2, band interpolation and Boltzmann transport (11 atoms, 5 bands, 4,296 irreducible k-points): 85 s on 32 vCPUs (AMD EPYC).", "Together these used 4.1 vCPU-hours."]}}